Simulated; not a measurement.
{"formula": "CsInTe2", "space_group": "C2/c", "property": "relaxed structure and ground state", "method": {"name": "r²SCAN", "program": "VASP 6.6.1", "in_general": "The crystal is relaxed with density functional theory in VASP, a plane-wave PAW code, using r²SCAN, a meta-GGA functional, with spin. DFT starts from a learned potential's guess (PET-MAD or PET-OMat) where that lies near the starting structure, and from the starting structure too where the guess goes far. A few collinear magnetic orders are tried wherever a moment survives, and the relaxation keeps the starting symmetry unless such an order lowers it. All this is at 0 K, for perfectly ordered crystals, without zero-point energy, spin–orbit coupling, a Hubbard U or long-range dispersion forces. VASP gives the energies, forces and stresses, and our own optimiser moves the atoms and the cell, with the stress corrected for the finite cutoff.", "caveats": ["Spin–orbit coupling, which is left out, may narrow this gap. In our tests on 257 tellurides, pooled over methods from PBE and r²SCAN to hybrids and G₀W₀, it took 0.2 eV off the gap in the median, and up to 0.6."]}, "structure": {"cell": {"a": 12.553, "b": 12.553, "c": 18.327, "beta": 99.85}, "sites": [["Cs", "8f", 0.0357, 0.1869, 0.3952], ["Cs", "8f", 0.216, 0.4371, 0.1126], ["In", "8f", 0.1028, 0.1882, 0.6651], ["In", "8f", 0.1455, 0.4367, 0.834], ["Te", "4e", 0, 0.4235, 0.25], ["Te", "4e", 0, 0.9511, 0.25], ["Te", "8f", 0.0462, 0.3126, 0.9305], ["Te", "8f", 0.2048, 0.0614, 0.5702], ["Te", "8f", 0.2364, 0.1875, 0.2507]], "relaxed_in": "r²SCAN", "starting_structure": "a measured one from the Crystallography Open Database", "before_relaxation": {"space_group": "C2/c", "cell": {"a": 12.355, "b": 12.362, "c": 18.105, "beta": 99.89}, "sites": [["Cs", "8f", 0.0361, 0.1874, 0.3966], ["Cs", "8f", 0.2154, 0.4372, 0.1108], ["In", "8f", 0.1031, 0.1877, 0.6654], ["In", "8f", 0.1458, 0.4369, 0.8336], ["Te", "4e", 0, 0.4222, 0.25], ["Te", "4e", 0, 0.9527, 0.25], ["Te", "8f", 0.0461, 0.3127, 0.9304], ["Te", "8f", 0.2049, 0.0614, 0.5698], ["Te", "8f", 0.235, 0.1878, 0.2507]]}}, "values": {"volume_Å3_per_atom": 44.46, "density_g_per_cm3": 4.7, "formation_energy_eV_per_atom": -0.94, "cohesive_energy_eV_per_atom": 2.84, "band_gap_eV": 1.84, "least_direct_gap_eV": 1.84, "magnetic_order": "none"}, "measured": ["Measured at an unlisted temperature: a = 12.355 Å, b = 12.362 Å, c = 18.105 Å and β = 99.89° (Lin et al., Inorganic Chemistry, 2013; COD 4336326). The relaxed volume is 4.5% larger. In the measured cell, the relaxed fractional coordinates put every atom within 0.04 Å of its measured place."], "notes_on_the_results": {"notes": ["Relaxed CsInTe₂: space group C2/c, 32 atoms in the primitive cell, 44.46 Å³ per atom, 4.70 g/cm³", "Neighbours: Cs1 has 8 Te (6 at 3.86 to 3.96 and 2 at 4.46 to 4.50 Å) and 2 Cs at 4.44 Å. Cs2 has 8 Te (6 at 3.96 to 4.01 and 2 at 4.49 to 4.52 Å) and 2 Cs at 4.44 Å. In1 and In2 have 4 Te at 2.80 to 2.82 Å [InTe₄ tetrahedron, angles 104 to 114°]. Te1, Te2 and Te5 have 2 In at 2.80 Å (102 to 103° apart) and 4 Cs at 3.95 to 4.01 Å. Te3 and Te4 have 2 In at 2.80 to 2.82 Å (104 to 105° apart) and 4 Cs (2 at 3.86 to 3.97 and 2 at 4.46 to 4.52 Å).", "Formation energy: −0.940 eV per atom, from bcc Cs (space group Im-3m), tetragonal In (space group I4/mmm) and trigonal Te (space group P3_121).", "Magnetism: no moments survive from a start with parallel spins.", "Band gap (r²SCAN): 1.84 eV, direct, at Γ. Spin–orbit coupling, which is left out, may narrow this gap. In our tests on 257 tellurides, pooled over methods from PBE and r²SCAN to hybrids and G₀W₀, it took 0.2 eV off the gap in the median, and up to 0.6."]}, "run_times": {"this_calculation": ["The learned potential PET-MAD, first guess at the structure, which DFT may not use (32 atoms): 13 s on 4 vCPUs (AMD EPYC).", "VASP, r²SCAN single point (32 atoms, 4 k-points, spin-polarised, light settings): 7.6 min on 16 vCPUs (AMD EPYC).", "The learned potential PET-OMat, finite-difference Hessian to precondition DFT's relaxation, 2 runs (32 atoms): 10 to 11 s each on 4 vCPUs (Intel Xeon).", "VASP, r²SCAN relaxation (32 atoms, 4 k-points, 6 steps): 37 min on 16 vCPUs (AMD EPYC).", "VASP, r²SCAN relaxation (32 atoms, 18 k-points, 4 steps): 24 min on 32 vCPUs (AMD EPYC).", "VASP, r²SCAN single point with band energies (32 atoms, 9 k-points, bands at 74 k-points): 97 min on 16 vCPUs (AMD EPYC).", "Together these used 51 vCPU-hours."]}}